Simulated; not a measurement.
{"formula": "ZnSnSb2", "space_group": "I-42d", "property": "thermal expansion", "method": {"name": "the quasi-harmonic approximation to first order (Grüneisen's relation), by finite displacements in r²SCAN+rVV10", "program": "The DFT code for the forces and stresses, with our own scripts for the phonons and their sums", "known_error": "In our test of r²SCAN on 31 insulators without moments, mostly simple and all bonded in three dimensions, the mean coefficient near 300 K was typically 9% from the measured one, and nine in ten were within 20%, while the seven whose axes were compared, all uniaxial, were typically 1 × 10⁻⁶/K off along an axis and 4 at worst, which a crystal that expands more may exceed."}, "notes": ["The phonons are frozen waves at 3 special wavevectors, in supercells of up to 32 atoms, with the crystal pulled and pushed by up to 0.8%.", "The modes and the stiffness are kept as at 0 K, so above 300 K a real crystal's coefficient usually rises further than these do.", "The full quasi-harmonic approximation, which lets the crystal soften as it swells and here, as a simplification, takes each frequency as a straight line in the strain, is no surer than the first order.", "The listed modes are at the volume of 0 K, and their Grüneisen parameters are for pressure from all sides. A single mode's is less sure than a group's, above all at a low frequency.", "Left out are defects, melting and other changes of phase, and any anharmonicity beyond the modes' shift with strain.", "A mean coefficient is over the directions, and at one temperature unless a range is named. The bulk moduli are Reuss's bound. Those at 0 and 300 K are the static lattice's at those temperatures' volumes, so they have only the softening that comes from swelling. The modes are grouped by frequency, and their Grüneisen parameters are weighted by heat capacity. Those, the thermal pressures and any compliances are at the volume of 0 K with zero-point motion, and the mean coefficient is the thermal pressure over three times the modulus there.", "Wavevectors q are in the reciprocal axes of the conventional cell.", "The values leave out spin–orbit coupling.", "The remaining notes are on the crystal's structure and ground state.", "With spin–orbit coupling a gap in r²SCAN+rVV10 is usually too narrow, so it needn't be nearer the real one than the gap without."], "caution": "The crystal's structure or ground state is in some doubt; see the notes after the results.", "structure": {"cell": {"a": 6.277, "c": 12.607}, "sites": [["Zn", "4a", 0, 0, 0], ["Sn", "4b", 0, 0, 0.5], ["Sb", "8d", 0.2234, 0.25, 0.125]], "relaxed_in": "r²SCAN+rVV10", "starting_structure": "a calculated one from the Materials Project"}, "values": {"mean_linear_expansion_at_300_K_1e-6_per_K": 6.8, "expansion_by_axis_at_300_K_1e-6_per_K": {"a": 7.0, "b": 7.0, "c": 6.4}, "thermal_pressure_by_axis_at_300_K_MPa_per_K": {"a": 1.0, "b": 1.0, "c": 0.99}, "compliances_at_0_K_per_TPa": {"S11 + S12": 13.5, "S13": -6.72, "S33": 20.2}, "mean_linear_expansion_by_temperature_1e-6_per_K": {"100 K": 4.0, "200 K": 6.2, "300 K": 6.8, "400 K": 7.0, "500 K": 7.1, "700 K": 7.2, "1000 K": 7.3, "1300 K": 7.3}, "mean_linear_expansion_from_300_to_1000_K_1e-6_per_K": 7.1, "fully_quasi_harmonic_expansion_at_300_K_1e-6_per_K": 7.0, "mean_gruneisen_parameter_at_300_K": 0.78, "mean_frequency_by_third_of_the_modes_cm-1": {"lowest": 52, "middle": 143, "highest": 190}, "gruneisen_parameter_by_third_of_the_modes": {"lowest": -0.5, "middle": 1.3, "highest": 1.6}, "part_of_mean_expansion_by_third_of_the_modes_1e-6_per_K": {"lowest": -1.5, "middle": 3.7, "highest": 4.5}, "thermal_pressure_at_300_K_MPa_per_K": 1.0, "zero_point_swelling_percent_of_volume": 0.3, "volume_at_300_K_Å3_per_atom": 31.27, "density_at_300_K_g_per_cm3": 5.68, "static_bulk_modulus_GPa": 50, "bulk_modulus_at_0_K_GPa": 49, "bulk_modulus_at_300_K_GPa": 48, "heat_capacity_at_constant_pressure_at_300_K_J_per_K_mol_atoms": 24.1, "specific_heat_at_300_K_J_per_g_K": 0.226, "calculated_wavevectors": [{"at": "q = (1/4, 0, 1/4)", "percent_of_zone": 25.0, "modes_as_cm-1_and_gruneisen_parameter": [[27, 0.0], [33, 0.3], [50, -0.4], [56, 0.5], [57, -0.9], [58, -0.7], [61, -0.6], [66, -0.3], [73, -0.2], [123, 1.3], [132, 1.3], [135, 1.3], [156, 1.5], [162, 1.4], [166, 1.4], [180, 1.31], [181, 1.53], [183, 1.48], [187, 1.83], [189, 1.5], [191, 1.84], [192, 1.8], [198, 1.43], [202, 1.8]]}, {"at": "q = (1/4, 0, 3/4)", "percent_of_zone": 25.0, "modes_as_cm-1_and_gruneisen_parameter": [[38, -0.2], [48, -0.8], [50, -0.7], [51, -1.2], [52, -1.2], [53, -0.6], [58, -0.4], [66, -0.5], [81, 1.2], [109, 1.3], [127, 1.3], [140, 1.3], [159, 1.4], [173, 1.43], [178, 1.43], [178, 1.37], [180, 1.47], [183, 1.46], [187, 1.46], [188, 1.78], [191, 1.6], [194, 1.78], [194, 1.77], [200, 1.72]]}, {"at": "q = (1/2, 1/4, 1/4)", "percent_of_zone": 50.0, "modes_as_cm-1_and_gruneisen_parameter": [[41, -1.1], [44, -0.7], [46, -1.0], [49, -0.4], [54, -0.1], [56, -0.6], [60, -0.2], [70, -0.1], [98, 1.2], [118, 1.0], [125, 1.1], [127, 1.0], [159, 1.5], [166, 1.6], [174, 1.52], [179, 1.48], [182, 1.41], [184, 1.46], [185, 1.44], [189, 1.61], [190, 1.63], [192, 1.63], [197, 1.86], [200, 1.79]]}]}, "measured": ["The measured bulk modulus is 52.6 GPa, corrected for porosity, at room temperature, from the speeds of sound, on a sintered polycrystal of 85% density (Nomura et al., ACS Applied Materials & Interfaces, 2018).", "Measured: density 5.752 g/cm³ (chalcopyrite, X-ray)."], "ground_state": {"method": "r²SCAN+rVV10", "program": "dft", "energy_above_hull_meV_per_atom": 0, "magnetic_order": "none"}, "notes_on_the_results": {"notes": ["As a check, another set that samples the zone more coarsely (3 special wavevectors, in supercells of up to 32 atoms) gives a mean coefficient of 6.5 × 10⁻⁶/K and a mean Grüneisen parameter of 0.75, both at 300 K. Along an axis the two sets' coefficients differ by up to 0.8 × 10⁻⁶/K. Both sets were chosen by the learned potentials PET-OMAD and PET-MAD, which give 5.9 and 6.8 × 10⁻⁶/K for the mean coefficient at 300 K, on structures that the potentials relaxed and DFT didn't.", "In the coarser set of wavevectors, the Grüneisen parameters of the groups of modes differ by up to 0.08, and their mean frequencies by up to 1%.", "Modes with a negative Grüneisen parameter cancel 19% of what the rest adds to the mean coefficient. In the coarser set that share is 23%.", "In DFT the crystal has no imaginary mode at the wavevectors that were calculated for these numbers, near the volume that zero-point motion gives it. The electrons are smeared by 0.25 eV, which can hide an instability that comes from states near the Fermi level. The crystal is stable throughout the zone in the learned potentials PET-OMAD, PET-MAD and PET-OMat, on structures that the potentials relaxed and DFT didn't.", "A separate calculation of its harmonic spectrum, by frozen waves, found no imaginary mode at its own wavevectors.", "The remaining notes are on the crystal's structure and ground state.", "In r²SCAN+rVV10, a gap as narrow as this crystal's is often half the real one, or less."]}, "run_times": {"this_property": ["The learned potential PET-OMAD, relaxation, and quasi-harmonic phonons in supercells (8-atom unit cell): 97 s on 4 vCPUs (AMD EPYC).", "The learned potential PET-MAD, relaxation, and quasi-harmonic phonons in supercells (8-atom unit cell): 2.3 min on 4 vCPUs (AMD EPYC).", "The learned potential PET-OMat, relaxation, and quasi-harmonic phonons in supercells (8-atom unit cell): 94 s on 4 vCPUs (AMD EPYC).", "r²SCAN+rVV10 single point, 12 runs (8 atoms, 392 k-points): 26 to 38 s each on 4 vCPUs (AMD EPYC), summing to 6.7 min.", "r²SCAN+rVV10 single point, 252 runs (32 atoms): from 29 s (32 k-points) to 1.7 min (36 k-points) on 16 vCPUs, summing to 2.9 h.", "Together these used 48 vCPU-hours."]}}